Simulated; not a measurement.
{"formula": "Tl2VCl5", "space_group": "P4/mmm", "property": "relaxed structure and formation energy", "method": {"name": "r²SCAN+U+rVV10 (U = 1 eV on V)", "program": "our DFT code", "known_error": "On oxides and halides with a U in our tests, it missed measured formation enthalpies by 0.03 eV per atom and volumes by 2% on average. Its competing phases and elements may have used any of our builds. Put on one zero, their energies agreed within 0.13 meV per atom in nine of ten, but about one magnetic run in fifty ended in another state."}, "notes": ["A learned potential took the relaxation's first steps, and DFT finished it. No distortion of lower symmetry was looked for, except any that an order of spins or orbitals brings, so the crystal may be unstable against one.", "The values with spin–orbit coupling rest on a further run, with no atom moved and the spins started along c. All the others leave it out. In our tests on six compounds, our DFT code and VASP differed by 0.01 eV per atom on average in the coupling's effect on the formation energy.", "The hull is built from a list of measured and predicted phases of these elements, in the same method. Most of those were relaxed by a learned potential and then loosely by DFT, which in a few left the potential's cell as it was.", "The energies of the metals with a U, and of O₂, F₂ and Cl₂, each have a shift that is fitted to measured formation enthalpies.", "A label such as Cl1 counts that element's sites, in the structure's order.", "The formation energy is relative to hcp Tl, V's fitted energy and Cl₂'s fitted energy.", "Our list of phases has no other structure of this formula, so none was compared.", "Its gap is called direct or indirect in the zone of the magnetic cell, which is twice as large as the crystal's primitive cell and folds its bands.", "In our tests on five chlorides and bromides, the gap in r²SCAN with a U was up to 1.5 eV too narrow.", "r²SCAN+U+rVV10 can choose the wrong magnetic order, or give one to a crystal that really has none."], "caution": "Some of these results are doubtful; see the notes after them.", "values": {"formation_energy_eV_per_atom": -1.332, "energy_above_hull_meV_per_atom": 30, "band_gap_eV": 1.59, "gap_is_direct": false, "least_direct_gap_eV": 1.66, "density_g_per_cm3": 4.71, "volume_Å3_per_atom": 28.07, "magnetic_order": "antiferromagnetic", "kind_of_order_is_decided_in_this_method": true, "net_moment_μB_per_formula_unit": 0.0, "formation_energy_with_spin_orbit_eV_per_atom": -1.283, "band_gap_with_spin_orbit_eV": 1.57, "dimensions_of_bonding": 3, "is_polar": false, "nearest_neighbours_Å": {"V–Cl": 2.36, "Tl–Cl": 3.41}, "neighbours": {"Tl": "10 Cl (8 at 3.41 and 2 at 3.42 Å)", "V": "6 Cl (4 at 2.36 and 2 at 2.39 Å) [VCl₆ octahedron]", "Cl1": "2 V at 2.39 Å (180° apart) and 4 Tl at 3.42 Å", "Cl2": "1 V at 2.36 Å and 4 Tl at 3.41 Å"}, "lowest_mixture_of_other_formulas": [{"formula": "Tl3V2Cl9", "space_group": "P6_3/mmc", "share_of_atoms": 0.875, "formation_energy_eV_per_atom": -1.391, "structure_is_by_analogy": true}, {"formula": "TlCl", "space_group": "Pm-3m", "share_of_atoms": 0.125, "formation_energy_eV_per_atom": -1.158, "structure_is_from": "the Materials Project"}], "energy_above_that_mixture_meV_per_atom": 30}, "structure": {"cell": {"a": 6.849, "c": 4.787}, "sites": [["Tl", "2e", 0, 0.5, 0.5], ["V", "1a", 0, 0, 0], ["Cl", "1b", 0, 0, 0.5], ["Cl", "4j", 0.2437, 0.2437, 0]], "relaxed_in": "r²SCAN+U+rVV10 (U = 1 eV on V)", "before_relaxation": {"source": "a calculated one, made by putting other elements into a structure from the Materials Project or the Crystallography Open Database and relaxing it with the learned potential PET-OMat", "space_group": "P4/mmm", "cell": {"a": 7.117, "c": 4.805}, "sites": [["Tl", "2e", 0, 0.5, 0.5], ["V", "1a", 0, 0, 0], ["Cl", "1b", 0, 0, 0.5], ["Cl", "4j", 0.2359, 0.2359, 0]]}}, "notes_on_the_results": {"notes": ["Through its 10 Cl, Tl shares faces with 6 Tl and 4 V, and corners with 10 Tl. Through its 6 Cl, V shares faces with 8 Tl, and corners with 2 V (V–Cl–V 180°).", "Occupations of the d shells' natural orbitals, out of 1 for each spin, with U = 1 eV on V: V, majority 0.99 × 2, 0.36, 0.22, 0.15 and minority 0.26, 0.20, 0.10, 0.07 × 2.", "The electrons with a U may settle in several states, and this is the lowest that a search found in this cell."]}, "run_times": {"relaxation_and_ground_state": ["Our DFT code, r²SCAN+U+rVV10 single point, 13 runs: from 6 s (8 atoms, 24 k-points, light settings) to 13 s (16 atoms, 16 k-points, spin-polarised, light settings) on 4 vCPUs (AMD EPYC), summing to 2.2 min.", "Our DFT code, r²SCAN+U+rVV10 search for the lowest filling of the orbitals, 2 runs (spin-polarised, light settings): 16 s (16 atoms, 2×2×2 k-mesh) and 34 s (8 atoms, 12 k-points) on 4 vCPUs (AMD EPYC).", "Our DFT code, r²SCAN+U+rVV10 relaxation (8 atoms, 48 k-points, spin-polarised, 5 steps): 17 s on 4 vCPUs (AMD EPYC).", "Our DFT code, r²SCAN+U+rVV10 relaxation, 3 runs (spin-polarised): from 8 s (8 atoms, 160 k-points, 2 steps) to 20 s (16 atoms, 96 k-points, 4 steps) on 16 vCPUs, summing to 38 s.", "Our DFT code, r²SCAN+U+rVV10 single point with band energies, 3 runs (16 atoms, spin-polarised): from 9 s (16 k-points, bands at 10 k-points) to 25 s (96 k-points, bands at 38 k-points) on 16 vCPUs (Intel Xeon), summing to 57 s.", "Our DFT code, r²SCAN+U+rVV10+SOC single point with band energies (16 atoms, 16 k-points, bands at 10 k-points): 18 s on 16 vCPUs (AMD EPYC).", "Together these used 43 vCPU-minutes."]}}